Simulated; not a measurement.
{"what": "Modifying a surface, as before an etch: added F, on bare Nb(100)", "coverage": "6 F atoms in the cell, which is 6.9 per nm², or 3/4 for each (1×1) cell of the unreconstructed face", "series": "The coverage changes, through 1, 2, 4, 6, 8, 12, 16 and 24 in the cell.", "method": "Plane-wave PAW DFT in our DFT code, with a smooth cutoff centred on 570 eV, a shifted 4×4 mesh, a dipole correction, and Gaussian smearing of 0.2 eV, extrapolated to zero. Slabs and gases were relaxed in r²SCAN+rVV10. RPBE and rev-vdW-DF2 are single points on the r²SCAN+rVV10 structures and lattice, and of those only rev-vdW-DF2 has dispersion. The cell keeps the untreated lattice, so a modified layer can be strained. Energies have no zero-point, thermal or spin–orbit terms, and none is a barrier. Each slab's energy had a search for lower electronic states, spin-polarised ones included. Each gas is the lowest of a few shapes, in each functional's own lowest spin, which needn't be the measured ground state.", "starting_surface": "Nb₅₆, over 86.8 Å². The slab was cut from the bulk crystal, with 7 atomic layers. The lowest 2 are held at the bulk's places.", "search": "Basin hopping with short anneals, on the learned potentials PET-MAD-XS and PET-MAD-S (1.6), which have no spin, tried 7,925 structures, with the added atoms on the surface, in its bonds and beneath it. The surface's own atoms could move, but none was added or lost. A structure didn't count if a molecule had come off, if two like added atoms had bonded, if one lay among the held atoms, or if it stood over 6 Å above the starting top. DFT calculated 8 of them and relaxed 7, with PET-MAD-S choosing the optimiser's steps. 8 others went uncalculated, for want of time. The lowest in this cell needn't be the real surface's form, nor one that it can reach.", "known_errors": "This kind's check against measurements passed for structures, and missed for energies and levels. In r²SCAN+rVV10, 25 bond lengths of adatoms on metals, Si and Ge were off by a mean 1.3% (0.03 Å), and the commonest site was right in all 30 layers, though for I on Ni(100) the lowest structure was a rebuilt one, and not the measured overlayer. It overbound H, O, Cl and I on metals by a mean 12% of the bond to the free atom (0.41 eV in 14 cases, against a mark of 8%), and by 28% in the four with a halogen. On those 14, rev-vdW-DF2 erred by 12% and RPBE by 5%. They take the lowest calculated coverage, which can be below the measured one. In r²SCAN+rVV10, eight changes of a work function, ionisation energy or electron affinity were off by a mean 38% (0.51 eV, against a mark of 25%), and 11 of 12 measured signs were right. The largest error was 87% (2.6 eV), for O on diamond, where the search found a rebuilt layer that the real surface needn't have. Against nine measured enthalpies of reactions among main-group gases, the bare electronic energies were off by a mean 2% (0.16 eV) in r²SCAN+rVV10, 8% in RPBE, 5% in rev-vdW-DF2 and 2% in HSE06. Against four of tungsten's fluorides, which also lack spin–orbit coupling, r²SCAN+rVV10 overbound by a mean 7% (0.9 eV). Removal energies haven't been checked against measurements, and aren't etch rates. They can jump by several eV between coverages, with how well the hole heals. Of about 1,600 whose remaining atoms another calculation also reached, a fifth were over 10% lower with the rest in its lowest known form. RPBE's removal energies can be far below the others'. In one test each on Si, TiN and HfO₂, relaxing the slabs in RPBE at its own volume raised them by 1, 5 and 19% (up to 0.65 eV), which closed under a fifth of that difference. A second search, twice as hard and from another seed, ended over 0.05 eV a cell above or below the first in 3 of 78 plain overlayers, and in 33 of 76 rebuilt layers. Those 33 differed by a median 3% of the mean reaction energy (0.04 eV), and four by over 10%. On the same structures and one k-point, VASP differed from our DFT code by a mean 0.7% in both 173 reaction energies (0.01 eV) and 100 removal energies (0.03 eV).", "doubts": ["Some of these results are doubtful; see the notes after them."], "lowest_structure_in_r²SCAN+rVV10": "The added atoms lie on the surface, and break none of its back bonds.", "reaction_energies_eV (negative is downhill)": [{"reaction": "1/2 F₂(g) → F(surface)", "mean_from_the_starting_surface": {"r²SCAN+rVV10": -5.14, "RPBE": -4.55, "rev-vdW-DF2": -4.82}, "methods_on_its_sign": "they agree", "mean_from_4_to_6_in_the_cell": {"r²SCAN+rVV10": -5.01, "RPBE": -4.39, "rev-vdW-DF2": -4.69}}, {"reaction": "F(g) → F(surface)", "mean_from_the_starting_surface": {"r²SCAN+rVV10": -6.0, "RPBE": -5.53, "rev-vdW-DF2": -6.0}, "methods_on_its_sign": "they agree"}, {"reaction": "HF(g) → F(surface) + 1/2 H₂(g)", "mean_from_the_starting_surface": {"r²SCAN+rVV10": -2.33, "RPBE": -1.85, "rev-vdW-DF2": -2.11}, "methods_on_its_sign": "they agree"}], "taking_off_an_atom": {"about": "The energy to take one atom of the surface into the gas, alone or with ligands from within 5 Å. PET-MAD-S ranked up to 12 unlike atoms that have enough within that reach, mostly with only their own and the nearest others, and DFT relaxed what the easiest of those left behind. That had no further search, so each value is an upper bound on its reaction's energy in this cell. A lone atom was taken from a modified site. Bonds and moves are net changes, since a like atom can drop into the hole. Only these products were tried.", "from_this_surface": [{"leaves_as": "Nb(g)", "its_unpaired_electrons_in_r²SCAN+rVV10": 5, "energy_eV": {"r²SCAN+rVV10": 7.67, "RPBE": 7.27, "rev-vdW-DF2": 8.21}, "methods_on_the_sign": "they agree", "bonds_cut": {"Nb–Nb": 5, "Nb–F": 1}, "net_bonds_gained_by_the_rest": {"Nb–F": 2}, "atoms_tried": 4, "largest_move_of_the_rest_Å": 1.92}, {"leaves_as": "NbF₃(g)", "its_unpaired_electrons_in_r²SCAN+rVV10": 2, "energy_eV": {"r²SCAN+rVV10": 6.52, "RPBE": 4.81, "rev-vdW-DF2": 6.14}, "methods_on_the_sign": "they agree", "bonds_cut": {"Nb–Nb": 6, "Nb–F": 4}, "its_ligands": "It had 2 of its 3 ligands, and took 1 from other atoms.", "atoms_tried": 8, "largest_move_of_the_rest_Å": 0.5}, {"leaves_as": "NbF₅(g)", "its_unpaired_electrons_in_r²SCAN+rVV10": 0, "energy_eV": {"r²SCAN+rVV10": 6.97, "RPBE": 4.75, "rev-vdW-DF2": 6.13}, "methods_on_the_sign": "they agree", "bonds_cut": {"Nb–Nb": 4, "Nb–F": 9}, "its_ligands": "It had 1 of its 5 ligands, and took 4 from other atoms.", "atoms_tried": 4, "largest_move_of_the_rest_Å": 0.46}], "from_the_starting_surface": [{"leaves_as": "Nb(g)", "its_unpaired_electrons_in_r²SCAN+rVV10": 5, "energy_eV": {"r²SCAN+rVV10": 7.13, "RPBE": 6.56, "rev-vdW-DF2": 7.65}, "methods_on_the_sign": "they agree", "bonds_cut": {"Nb–Nb": 4}, "atoms_tried": 3, "largest_move_of_the_rest_Å": 0.21, "doubts": ["Some of these results are doubtful; see the notes after them."], "notes_on_the_results": {"doubts": ["It's magnetic in r²SCAN+rVV10 (2.5 μB over all atoms) but hardly or not at all in RPBE, so that may be r²SCAN's known excess of magnetism."]}}]}, "the_modified_layer": {"about": "All in r²SCAN+rVV10, as means over each group. For the surface's own atoms, two numbers are the values before and after the modification. Bonds are judged by distance. A back bond joins two of the starting surface's atoms, other than H and terminal groups, and counts as broken once it's 25% longer or another atom has gone into it. ICOHP (more negative for a stronger covalent bond, and not a bond energy) and the bond order ICOBI come from our DFT code's own, still provisional projection, and compare only between bonds of the same elements. Bader's charges are left out where their basins are in doubt. Löwdin's depend on the projection, and show only trends.", "added_atoms": [{"atoms": "6 F, bonded to 2 Nb", "height_over_those_Å": 1.49, "Bader_charge_e": -0.75, "Löwdin_charge_e": -0.48, "F–Nb": {"length_Å": 2.114, "range_Å": [2.06, 2.17], "ICOHP_eV": -3.13, "ICOBI": 0.35}}], "lowest_and_highest_added_atom_over_the_starting_top_Å": [1.62, 1.69], "mean_distance_to_the_nearest_like_added_atom_Å": {"F": 2.77}, "the_surface's_atoms": [{"atoms": "4 Nb, bonded to 1 F of the added atoms", "rise_Å": 0.09, "Bader_charge_e": [-0.1, 0.36], "change_of_Löwdin_charge_e": 0.32, "back_bonds_an_atom": {"before": 5.0, "kept": 5.0, "new": {"Nb": 0.5}}, "kept_back_bonds": {"to": "Nb", "length_Å": [2.814, 2.892], "ICOHP_eV": [-2.05, -1.94], "ICOBI": [0.617, 0.572]}}, {"atoms": "4 Nb, bonded to 2 F of the added atoms", "rise_Å": 0.21, "Bader_charge_e": [-0.1, 0.7], "change_of_Löwdin_charge_e": 0.53, "back_bonds_an_atom": {"before": 4.5, "kept": 4.5, "new": {"Nb": 1.5}}, "kept_back_bonds": {"to": "Nb", "length_Å": [2.783, 2.933], "ICOHP_eV": [-2.15, -1.82], "ICOBI": [0.635, 0.517]}}], "broken_back_bonds_in_the_cell": 0, "the_cell's_net_and_summed_absolute_moments_μB": {"before": [0.0, 4.4]}}, "levels_eV": {"work_function_before_and_after": {"r²SCAN+rVV10": [3.66, 4.72], "RPBE": [3.42, 4.5], "rev-vdW-DF2": [3.86, 4.9]}, "its_change": {"r²SCAN+rVV10": 1.05, "RPBE": 1.07, "rev-vdW-DF2": 1.04}}, "other_structures": {"others_that_r²SCAN+rVV10_relaxed_to_within_0.01_to_0.2_eV_a_cell": 3, "some_with_other_sites_or_bonds (which needn't be the next lowest)": [{"r²SCAN+rVV10_energy_above_this_one_eV_a_cell": 2.8, "added_atoms": "5 F bonded to 2 Nb; 1 F bonded to 6 Nb, with at least one of those over 0.6 Å above it. Broken bonds of the surface's own: 0."}]}, "structure": {"about": "Relaxed in r²SCAN+rVV10, in Cartesian Å, and without its 32 deepest atoms.", "cell": [[9.317, 0.0, 0.0], [0.0, 9.317, 0.0], [0.0, 0.0, 29.0]], "added": ["F 1.02 8.12 13.40", "F 5.68 1.21 13.40", "F 3.58 3.41 13.36", "F 8.24 5.92 13.36", "F 3.66 8.11 13.33", "F 8.32 1.22 13.32"], "others": ["Nb 2.26 9.03 11.94", "Nb 6.92 0.30 11.94", "Nb 0.02 7.08 11.89", "Nb 4.68 2.25 11.89", "Nb 2.59 4.39 11.81", "Nb 7.25 4.95 11.81", "Nb 4.60 7.14 11.77", "Nb 9.26 2.19 11.77", "Nb 2.36 2.25 10.25", "Nb 7.02 7.08 10.25", "Nb 0.07 4.67 10.25", "Nb 4.72 4.66 10.25", "Nb 2.35 6.96 10.23", "Nb 7.01 2.37 10.23", "Nb 4.66 0.01 10.18", "Nb 0.01 0.01 10.18", "Nb 7.01 4.67 8.63", "Nb 2.35 4.66 8.63", "Nb 0.02 2.34 8.61", "Nb 4.68 6.99 8.61", "Nb 0.02 6.99 8.60", "Nb 4.68 2.33 8.60", "Nb 2.35 0.01 8.59", "Nb 7.01 9.32 8.59"]}, "notes_on_the_results": {"doubts": ["Of the starting surface: It's magnetic in r²SCAN+rVV10 (4.4 μB over all atoms) but hardly or not at all in RPBE, so that may be r²SCAN's known excess of magnetism."]}, "run_times": ["r²SCAN+rVV10 relaxation of the starting surface in our DFT code, with other functionals' single points (56 atoms): 2,202 s on 32 vCPUs (AMD EPYC).", "r²SCAN+rVV10 relaxations of a gas in our DFT code, with other functionals' single points, 7 runs (1 to 6 atoms): 29 to 1,851 s each on 8 vCPUs (AMD EPYC, AMD EPYC 9755).", "relaxations with the treatment undone, on the learned potential PET-MAD-S (1.6): 21 s on 32 vCPUs (AMD EPYC 9755).", "r²SCAN+rVV10 relaxations of the surfaces that products leave behind, in our DFT code, with other functionals' single points, 2 runs (55 to 58 atoms): 3,825 to 8,985 s each on 32 vCPUs (Intel Xeon 6975P-C).", "basin hopping on the learned potentials PET-MAD-XS and PET-MAD-S (1.6), 2 runs (62 atoms): 528 to 816 s each on 16 vCPUs (AMD EPYC).", "r²SCAN+rVV10 relaxations of a coverage's candidates in our DFT code, with other functionals' single points (62 atoms): 20,150 s on 32 vCPUs (AMD EPYC 9755)."]}